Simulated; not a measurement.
{"material": "amorphous Hf₀.₅Zr₀.₅O₁.₄₅N₀.₃₆ on Si", "family": "amorphous insulators on silicon, germanium and other cubic channels", "design": {"channel": "Si", "host": "Zr", "guest": "Hf", "share": 0.5, "nitrogen": 0.2}, "what": "one cell of amorphous Hf₀.₅Zr₀.₅O₁.₄₅N₀.₃₆", "formula": "Hf18Zr18N14O51", "method": "Quenched from the melt with the learned potential PET-MAD, which also gave the vibrations, and relaxed with its cell in r²SCAN (our DFT code). The gap with vibrations is from one snapshot, so its difference from the gap at rest is noisy. A gap is at Γ. It passes over one filled level for every 20 anions, and up to as many empty ones that are spread over fewer than ten atoms. The optical permittivity is from r²SCAN in VASP.", "check_against_measurements": {"summary": "This method failed its check, against internal photoemission from one group on 12 channels and photoemission from seven groups on silicon. Between channels, a change in the insulator's conduction edge over the channel's valence edge was 0.68 eV off (root mean square), where 0.5 was allowed and predicting no change gives 0.70. A change of insulator was 0.69 eV off for electrons, against 0.64, and 0.87 for holes, against 0.92. Without silica, both were about twice as far off as predicting no change. Against internal photoemission, the conduction edges of insulators other than silica lay 0.5 eV too low on silicon, on average, and 0.5 eV too high on germanium. Barriers for holes were 0.7 eV too high on average, and Al₂O₃'s and HfO₂'s on silicon 0.9 to 2.3 eV too high. Nine of the alloy channels weren't compared, SiGe among them. The channel's gap, which the barrier for electrons subtracts, is unchecked, as are the density, the permittivity and the bonds.", "properties": {}}, "caveats": ["By our own rule, a cell is partly crystallised if its cations' strongest Bragg peak is over half a perfect crystal's. Glassy ones have 0.15 to 0.4 of it, and some lie between.", "The hybrid's gaps of these glasses can miss those of real films by about 2 eV either way. Silica's is 9.9 eV against a measured 8.9 (Afanas'ev and Stesmans, 2000)."], "quench_ps": 13.8, "partly_crystallised": false, "density_g_cm3": 7.134, "optical_permittivity_zz": 4.889, "gap_ev": {"r2scan": 3.228, "hse06": 4.058, "dielectric_dependent_pbe0": 4.444, "dielectric_dependent_pbe0_with_vibrations": 4.418}, "cations": {"Hf": {"anions_around": 5.722, "median_bond_angstrom": 2.098}, "Zr": {"anions_around": 6.167, "median_bond_angstrom": 2.126}}, "largest_force_left_ev_angstrom": 0.044, "structure_from_learned_potential": {"lattice_angstrom": [[11.124, 0.0, 0.0], [0.0, 11.124, 0.0], [0.0, 0.0, 11.124]], "sites_fractional": [["O", 0.1181, 0.8241, 0.0896], ["Hf", 0.0081, 0.5396, 0.8842], ["Hf", 0.259, 0.505, 0.669], ["O", 0.919, 0.5283, 0.2424], ["Hf", 0.8841, 0.8705, 0.3768], ["N", 0.8898, 0.6427, 0.0126], ["O", 0.702, 0.8773, 0.7796], ["Hf", 0.4963, 0.5621, 0.8978], ["O", 0.7535, 0.733, 0.358], ["O", 0.5175, 0.2591, 0.5235], ["Zr", 0.3652, 0.2184, 0.1857], ["O", 0.0891, 0.85, 0.6443], ["O", 0.4404, 0.7335, 0.8956], ["O", 0.9826, 0.0124, 0.4489], ["Zr", 0.3756, 0.8329, 0.7498], ["Hf", 0.1763, 0.2931, 0.4122], ["O", 0.6749, 0.5992, 0.1595], ["O", 0.3548, 0.6695, 0.6597], ["Zr", 0.1577, 0.9776, 0.5144], ["O", 0.6137, 0.5145, 0.433], ["N", 0.8531, 0.434, 0.8631], ["Hf", 0.6157, 0.3279, 0.386], ["N", 0.9307, 0.6613, 0.7702], ["O", 0.8525, 0.8182, 0.5646], ["N", 0.3458, 0.2143, 0.7042], ["O", 0.3891, 0.4548, 0.803], ["O", 0.7739, 0.336, 0.0998], ["O", 0.2776, 0.3088, 0.0425], ["O", 0.5947, 0.8729, 0.2411], ["O", 0.0607, 0.3806, 0.0987], ["Zr", 0.7572, 0.5065, 0.0211], ["Zr", 0.7601, 0.5212, 0.7183], ["Zr", 0.6451, 0.0555, 0.294], ["N", 0.2257, 0.8726, 0.3663], ["O", 0.0116, 0.2415, 0.8661], ["O", 0.178, 0.3605, 0.575], ["O", 0.9561, 0.2636, 0.6315], ["Zr", 0.0235, 0.6647, 0.1476], ["O", 0.6751, 0.0908, 0.1148], ["Hf", 0.6193, 0.2451, 0.0325], ["O", 0.5625, 0.7747, 0.5657], ["O", 0.4723, 0.0221, 0.3735], ["N", 0.1938, 0.101, 0.8905], ["O", 0.7343, 0.9673, 0.4387], ["Zr", 0.428, 0.851, 0.3147], ["Hf", 0.4919, 0.6121, 0.5371], ["N", 0.7874, 0.092, 0.6765], ["Zr", 0.4068, 0.1102, 0.556], ["Zr", 0.9205, 0.3383, 0.2153], ["Hf", 0.2326, 0.4799, 0.1156], ["O", 0.3773, 0.5708, 0.0462], ["Zr", 0.7261, 0.7659, 0.1733], ["Zr", 0.8242, 0.7712, 0.8855], ["O", 0.0948, 0.0755, 0.668], ["Hf", 0.1984, 0.9361, 0.1961], ["O", 0.3198, 0.9506, 0.6112], ["O", 0.4635, 0.9853, 0.836], ["Zr", 0.8398, 0.0283, 0.0591], ["Zr", 0.7937, 0.559, 0.3836], ["O", 0.5734, 0.5453, 0.6996], ["N", 0.143, 0.6016, 0.0031], ["N", 0.2304, 0.8341, 0.8531], ["N", 0.1727, 0.592, 0.2511], ["Zr", 0.137, 0.2429, 0.7228], ["Hf", 0.8435, 0.2587, 0.7785], ["O", 0.941, 0.9298, 0.9104], ["O", 0.1325, 0.44, 0.7866], ["Hf", 0.3746, 0.1347, 0.8704], ["O", 0.8531, 0.5641, 0.5538], ["Zr", 0.0973, 0.9529, 0.8116], ["Hf", 0.9889, 0.7044, 0.6005], ["O", 0.4525, 0.1608, 0.0368], ["Hf", 0.1127, 0.2125, 0.0206], ["Hf", 0.1982, 0.685, 0.3989], ["Hf", 0.6431, 0.0545, 0.7927], ["O", 0.742, 0.8692, 0.0234], ["O", 0.2796, 0.356, 0.2747], ["N", 0.3513, 0.8591, 0.1474], ["O", 0.7588, 0.1493, 0.9188], ["Hf", 0.281, 0.7407, 0.0073], ["O", 0.5523, 0.2183, 0.8389], ["N", 0.7071, 0.3501, 0.6824], ["Zr", 0.5158, 0.3493, 0.6894], ["N", 0.5445, 0.2519, 0.2374], ["N", 0.2469, 0.134, 0.4511], ["O", 0.017, 0.7405, 0.4134], ["O", 0.5628, 0.0259, 0.6287], ["Hf", 0.6894, 0.891, 0.5937], ["O", 0.9099, 0.7961, 0.206], ["O", 0.398, 0.456, 0.5628], ["O", 0.2091, 0.1144, 0.163], ["O", 0.0082, 0.2689, 0.3591], ["O", 0.9621, 0.1585, 0.1094], ["O", 0.6846, 0.6249, 0.8833], ["O", 0.7826, 0.3835, 0.3398], ["Zr", 0.8667, 0.1417, 0.5242], ["O", 0.5879, 0.4232, 0.9792], ["O", 0.3897, 0.687, 0.3982], ["O", 0.7248, 0.1832, 0.4091], ["O", 0.1454, 0.6057, 0.5584], ["O", 0.8229, 0.9913, 0.2394]]}, "structure_after_r2scan": {"lattice_angstrom": [[11.161, -0.027, 0.141], [-0.027, 11.123, -0.002], [0.141, -0.002, 11.002]], "sites_fractional": [["O", 0.1196, 0.813, 0.0776], ["Hf", 0.0064, 0.5412, 0.8789], ["Hf", 0.2626, 0.5062, 0.6648], ["O", 0.9237, 0.5216, 0.2425], ["Hf", 0.8907, 0.8703, 0.3776], ["N", 0.8905, 0.6442, 0.0133], ["O", 0.6968, 0.8861, 0.7889], ["Hf", 0.5009, 0.5669, 0.8947], ["O", 0.7582, 0.7399, 0.3662], ["O", 0.518, 0.2573, 0.53], ["Zr", 0.3762, 0.1806, 0.2381], ["O", 0.0918, 0.8499, 0.6335], ["O", 0.445, 0.7365, 0.889], ["O", 0.9871, 0.0139, 0.445], ["Zr", 0.3882, 0.8412, 0.7449], ["Hf", 0.169, 0.2924, 0.4062], ["O", 0.6921, 0.5961, 0.1804], ["O", 0.3551, 0.6715, 0.6578], ["Zr", 0.1598, 0.9773, 0.5079], ["O", 0.6173, 0.5196, 0.4369], ["N", 0.8531, 0.4341, 0.8618], ["Hf", 0.6172, 0.3342, 0.3946], ["N", 0.9335, 0.6653, 0.7693], ["O", 0.8562, 0.821, 0.5692], ["N", 0.3389, 0.2204, 0.7126], ["O", 0.3899, 0.4606, 0.8024], ["O", 0.7707, 0.3378, 0.1042], ["O", 0.2633, 0.3053, 0.9936], ["O", 0.5979, 0.867, 0.249], ["O", 0.0666, 0.3682, 0.1155], ["Zr", 0.7576, 0.5068, 0.025], ["Zr", 0.7605, 0.5208, 0.7162], ["Zr", 0.6516, 0.0506, 0.2955], ["N", 0.2245, 0.8734, 0.3541], ["O", 0.008, 0.2389, 0.8681], ["O", 0.1823, 0.3599, 0.5689], ["O", 0.9559, 0.2597, 0.6322], ["Zr", 0.0294, 0.6535, 0.1474], ["O", 0.674, 0.0976, 0.1189], ["Hf", 0.6038, 0.2557, 0.0559], ["O", 0.5641, 0.7815, 0.5853], ["O", 0.4614, 0.0369, 0.3364], ["N", 0.1884, 0.0886, 0.8939], ["O", 0.743, 0.9731, 0.4423], ["Zr", 0.4236, 0.8517, 0.2978], ["Hf", 0.4943, 0.6226, 0.5377], ["N", 0.7762, 0.0931, 0.6703], ["Zr", 0.3993, 0.1179, 0.57], ["Zr", 0.9167, 0.3293, 0.2191], ["Hf", 0.2387, 0.4646, 0.1045], ["O", 0.3779, 0.5704, 0.0405], ["Zr", 0.7395, 0.7679, 0.1781], ["Zr", 0.8227, 0.7734, 0.8843], ["O", 0.103, 0.0768, 0.6647], ["Hf", 0.1942, 0.9307, 0.1819], ["O", 0.3191, 0.9506, 0.6037], ["O", 0.4516, 0.9992, 0.8466], ["Zr", 0.8349, 0.0319, 0.0487], ["Zr", 0.7948, 0.5622, 0.3783], ["O", 0.5762, 0.5486, 0.702], ["N", 0.1437, 0.5875, 0.0005], ["N", 0.2347, 0.8281, 0.8425], ["N", 0.181, 0.5837, 0.2468], ["Zr", 0.1325, 0.2467, 0.7228], ["Hf", 0.8412, 0.2554, 0.7798], ["O", 0.9394, 0.9313, 0.9061], ["O", 0.1293, 0.4421, 0.7787], ["Hf", 0.3606, 0.155, 0.8927], ["O", 0.8547, 0.5669, 0.5517], ["Zr", 0.1004, 0.9475, 0.807], ["Hf", 0.9914, 0.7024, 0.5964], ["O", 0.4417, 0.1622, 0.0637], ["Hf", 0.1103, 0.2055, 0.0226], ["Hf", 0.2022, 0.6822, 0.3925], ["Hf", 0.6272, 0.0605, 0.8002], ["O", 0.7416, 0.8689, 0.0261], ["O", 0.2797, 0.3365, 0.2648], ["N", 0.3499, 0.8563, 0.1334], ["O", 0.7545, 0.1454, 0.9148], ["Hf", 0.2798, 0.7338, 0.997], ["O", 0.5423, 0.2264, 0.851], ["N", 0.705, 0.3507, 0.6852], ["Zr", 0.5146, 0.3537, 0.6947], ["N", 0.5434, 0.2694, 0.2433], ["N", 0.256, 0.14, 0.439], ["O", 0.0217, 0.7369, 0.4085], ["O", 0.5523, 0.0254, 0.6326], ["Hf", 0.6963, 0.8998, 0.6019], ["O", 0.9212, 0.7919, 0.2083], ["O", 0.4055, 0.46, 0.5602], ["O", 0.2081, 0.11, 0.1602], ["O", 0.999, 0.2597, 0.3672], ["O", 0.9524, 0.1554, 0.1146], ["O", 0.6874, 0.6281, 0.8864], ["O", 0.7852, 0.3839, 0.3489], ["Zr", 0.8648, 0.1426, 0.5176], ["O", 0.5874, 0.4308, 0.9868], ["O", 0.3937, 0.6935, 0.3963], ["O", 0.7221, 0.1839, 0.4043], ["O", 0.1495, 0.6042, 0.5543], ["O", 0.8173, 0.977, 0.2324]]}, "run_times": ["r²SCAN and HSE06 on the channel's crystal in our DFT code (8 atoms): 26 s on 16 vCPUs (Intel Xeon).", "melt, quench and vibrations of the glass with PET-MAD, 6 runs (101 atoms): 2,020 to 2,096 s each on 4 vCPUs (AMD EPYC).", "r²SCAN relaxation of the glass in our DFT code, 6 runs (101 atoms): 279 to 682 s each on 16 vCPUs (AMD EPYC, Intel Xeon).", "levels of the glass in our DFT code, once with HSE06 and twice with dielectric-dependent PBE0, 6 runs (101 atoms): 320 to 596 s each on 16 vCPUs (AMD EPYC, Intel Xeon).", "melt and quench of the insulator on the channel with PET-MAD, 10 runs (215 atoms): 489 to 1,120 s each on 16 vCPUs (AMD EPYC, Intel Xeon).", "r²SCAN relaxation of the stack in our DFT code, 10 runs (215 atoms): 120 to 419 s each on 16 vCPUs (AMD EPYC)."]}